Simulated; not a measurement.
{"film": "TiSi", "face": "TiSi(210)", "precursor": "TiBr4", "co_reactants": ["SiHCl3", "H2"], "about": "A calculated cycle of thermal atomic layer deposition (ALD), in growth on one face of the film itself, so it says nothing of nucleation on another material. Its values are calculated, and use a measurement only where they say so. The precursor and the process may never have been tried, and volatility wasn't calculated. * marks an adsorbed species, (g) a gas and (s) a solid. Formulas show which atoms are joined, and no multiple bonds.", "caveat": "In rev-vdW-DF2's tests of this slab with Cl, CO and an adatom, a finer k-mesh than the energies' moved an energy of adsorption by up to 0.005 eV (0.3%), a wider cell (where the site was the same) by 0.006 eV (0.4%), and more held layers by 0.03 eV (1.6%), where the percentages are of those energies' mean size.", "series": ["Thermal ALD on TiSi(210) with SiHCl3 and then H2, in which the metal's precursor changes", "Thermal ALD on TiSi(210) from TiBr4, in which the co-reactant changes", "Thermal ALD from TiBr4 and SiHCl3 and then H2, in which the film or its face changes"], "conditions": "TiBr4 at 10 Pa for 2 s, then SiHCl3 at 100 Pa for 10 s, then H2 at 100 Pa for 10 s, each followed by 5 s in vacuum.", "method": {"slab": "The slab was cut from the crystal at rev-vdW-DF2's lattice (a = 6.520, b = 3.632, c = 4.994 Å), and is 8.2 Å thick, with its lowest 56% of atoms held and Si outermost. In rev-vdW-DF2 it had the lowest surface energy of 38 endings of 9 low-index faces that aren't polar, each in its smallest cell, at chemical potentials midway between those of the film's equilibria with its two neighbouring solids.", "dft": "Plane-wave PAW DFT in our DFT code. Each adsorbed fragment and each step was calculated alone on a slab about 11 to 14 Å wide. Learned potentials proposed poses and paths, and rev-vdW-DF2 gave the structures and the adsorbates' harmonic vibrations. r²SCAN+rVV10, optB88-vdW and RPBE are single points on those. optB88-vdW is close kin to rev-vdW-DF2, so their agreement shows little. RPBE has no dispersion, and can leave a molecule unbound on those structures, which acts as a false barrier to its landing, so its kinetics means little for bulky precursors.", "network": "The steps were listed by rule: the loss of each ligand, the scissions of small fragments, chosen transfers of H and of ligands, and the ways to volatile products. A step outside that list may be faster. A metal complex or silane that any of our cycles doses is taken only in the pose in which it lands, even where a step makes it on the face. Some have a form that is lower by 0.2 to about 2 eV, so such a step can be far too slow.", "rates": "Harmonic transition-state theory, on the adsorbates' own modes less a saddle's lowest, with those under 50 cm⁻¹ raised to that, and ideal gases with their full entropy. There's no tunnelling, and equivalent paths count once. Diffusion and a molecule's landing in its adsorbed state are assumed to have no barrier. An atom joins or leaves a solid, with no barrier, as a bare adatom. On a flat face a lone one usually lies well above the solid, so the last ligand may leave more easily at a real step or island. A metal atom can also do so with one of the face's O, as at a kink, and in a further run with one halogen. Either can give etching, which may or may not be real. Where DFT's layers of a compound film's own elements, or of Al or Zn, gather into islands, atoms also pass straight between those and the solids, which can speed etching as well as growth, though a step's values are a lone adatom's. Other atoms first have to leave theirs.", "simulation": "Our own mean-field rate equations, with 15 sites a nm² and nothing fitted to measurements, ran from the clean face for up to 100 cycles. Residues can go on building up for thousands, so even a growth that isn't marked as still changing may later fall, or stop. By-products never return, one with a metal, Si or B but no C or H leaves no faster than its vapour pressure in that functional allows (where it isn't also a reactant, and the calculated solids and 100 Pa of O2 can make it up; RPBE's is often many powers of ten above the others', and can give false etching), and the face keeps its structure. In a cycle, residues stay on top and block the face, and a solid that their chemical potentials favour is only noted. The precursor was also run by itself, on the steps that all its cycles on this face share, and once more with its metal's carbides, nitrides, oxides and phosphides free to grow and one atomic layer of the film within reach. Any carbon of its own can also become graphite, with no barrier, in a third such run, and in no other. In those three its own O, and its N except on a nitride, are crowded as its other fragments are. No other solid has a surface of its own, so the model can miss the growth of an oxide that ends a real window. The cycles ended sooner only where they repeated exactly, or were very slow to integrate. Any others are marked as still changing if their deposit varied by over 5% plus 0.005 atoms a nm² in the last 30, unless they swing. A swing's mean can depend on the time steps. The metal and each calculated compound of the film's two elements can grow, with no barrier to nucleation or to mixing, though a bare metal atom reaches a compound only through its pure solid, and one atomic layer of the earlier film can react in each cycle, or in the whole of a reactant's run by itself. Many windows rest on that depth. Si or B that nothing takes up stays adsorbed, so its dose limits itself by assumption. Bare foreign adatoms that are under 1e-20 a site name no solid, unless the face also holds islands of them, or bare carbon chains.", "crowding": "A fragment's binding weakens as in DFT's layers of it, or of one with the same two or more atoms other than H, and steeply beyond the densest, which a small cell can make too sharp for a large ligand. Any other, and NH3, is raised by the layer's spreading pressure times its van der Waals footprint, and if it's volatile by at most its binding. Any attraction in DFT's layers is left out, unless single atoms gather into islands. A gas with a calculated vapour pressure counts as volatile above 1e-4 Pa, a sharp switch that can itself start or stop the growth. Only this cycle's own layers lend their curves, so another cycle on this face may crowd the same fragment differently. A molecule that may lie on top of the layer takes almost no room, so one that evaporates slowly can pile up past a layer. A metal complex's saddle is raised as its reactants are, and any other by the mean of its two sides. There are no hydrogen bonds between unlike species, so NH3 and H2O are hindered too much. In 5678 of our rev-vdW-DF2 calculations of a fragment or a saddle in a layer of another, made after this rule was chosen, the mean rise was 0.52 eV, and 0.80 eV by this rule, whose mean error was 0.50 eV (77% of the rises' mean size). 40% of those layers were of O, CO, Cl or F, and 75% on pure metals. A full layer can jam, since a step's products need their whole size in it, which can give a false lack of growth. Growth can be very sensitive to those sizes: making one residue 7% smaller cut one cycle's a hundredfold, and giving fragments that differ only in H their own sizes, in place of one, moved some onsets by over 200 K, in several functionals alike. The model also assumes that H crowds only H, that bare metal atoms crowd only each other, that a co-reactant's own O, N, halogen, Si, B, Al or Zn species crowd only each other (but for O beside a halide or oxide precursor), and that all the rest crowd each other. In DFT's layers those groups do crowd each other. The assumption stands in for a real layer's defects and for reactions on top of it, so the groups' amounts can add up to more than a real face holds. One further run has a single group."}, "checks_against_measurements": ["This model missed our pass mark against published processes (70% of each outcome right, and temperatures within 50 K, better than guessing their median and 75% in order). So did an earlier version, whose cases guided its changes. It ran at its own doses, on flat faces, and is fitted to no case, but wasn't built blind to any. Growth counted, self-limited or not, at any temperature that the paper tried, unless one foreign solid stayed favoured. The figures are rev-vdW-DF2's. Its new cases are too few for a pass. Of 6 processes that grew the metal, it grew it in 3, but all of those are just old cases with one more dose. In 6 that grew an oxide or a nitride, it grew no metal, but nothing else either. For 7 precursors, its temperatures of decomposition were a mean 219 K from the published ones (42% of the absolute temperature; +162 K with its sign), or 120 K (23%; +40 K) if their carbon can become graphite, against 85 K for guessing their median. Many of the published ones are only upper bounds, and one is disputed. On the old cases, which are no test of the changes, it grew the metal in 19 of the 24 that did (RPBE in 4, and rev-vdW-DF2 in 2 if every adsorbate crowds every other), and wrongly in 3 of the 11 that didn't. It was off by 78 K (16%; +58 K) in 18 lowest reported temperatures of growth, against 47 K for guessing, and by 267 K (50%; +255 K) in 8 of decomposition, or 126 K (24%; +37 K) with graphite, against 86 K. Temperatures outside 50 to 650 °C count as those ends, and without graphite 9 of the 15 precursors didn't decompose below 650 °C. Most of the processes that grew the metal burn the ligands of Ru, Rh or Ir, and none confirms the model's growth from a chloride, or of a silicide or an aluminide.", "The model also missed our pass mark on published processes for Co, Cu, Ni, Pt, W and four nitrides, with no silicide or aluminide among them. They were listed beforehand, but the model was then changed after runs on closely related cycles, and a few weren't calculated. In rev-vdW-DF2 it grew the metal in 13 of 15 that did (7 if every adsorbate crowds every other, and 4 in RPBE), though two of those were only a Cu precursor's own decomposition. The count stayed at 13 until more of nitrogen's steps were added, which made it 14, but that came after these results had been seen, so the gain is no test. It grew the metal in just 2 of 12 more that had been set aside as poorer tests. It grew a conducting nitride in 2 of 10 that did, and only from 450 °C. Of 28 that gave an oxide, another nitride or nothing, it wrongly grew the conductor in 11 (4 with that crowding), and nothing in 14. With O₂ or O₃ as the only co-reactant, all 12 processes of Co, Cu, Ni and W really gave oxides, but it gave the metal in 7. It was off by a mean 122 K (23% of the absolute temperature; +89 K with its sign) in 11 lowest reported temperatures of growth, most of all on the nitrides, against 79 K for guessing their median. In 11 temperatures of decomposition, many only bounds and none on Cu or Ni, it was off by 264 K (51%; +264 K), or 135 K (26%; +84 K) with graphite, against 66 K. Those figures count as 650 °C the 2 that didn't grow below that, and the 7 that didn't decompose (1 with graphite).", "Against the tabulated enthalpies of 26 whole reactions of 12 precursors (halides, carbonyls and RuO₄), for each molecule of precursor, the mean absolute error was 1.57 eV (47% of the mean size) in rev-vdW-DF2, 1.59 (47%) in r²SCAN+rVV10, 1.94 (57%) in optB88-vdW and 1.76 (52%) in RPBE. Every one was too far uphill in every method, so the methods' spread doesn't show this error. VASP repeated three of them in all but RPBE, and was a further 0.05 to 0.36 eV uphill (2% to 13% of the error). In rev-vdW-DF2, 93 differences between them of over 0.3 eV (5.1 on average) were 15% off, and 95% had the right sign. So rev-vdW-DF2 missed our pass mark (0.5 eV and 15%). For 3 that burn two precursors' ligands, the mean absolute error was 5.53 eV (8.9% of the mean size) in rev-vdW-DF2, 4.46 (7.1%) in r²SCAN+rVV10, 5.67 (9.1%) in optB88-vdW and 4.88 (7.8%) in RPBE. So rev-vdW-DF2 missed our pass mark (the same).", "Against 15 barriers of small molecules on Ru, Rh, Ir and NiAl, derived from measurements (three are those of functionals that match molecular beams, one of them RPBE), the mean absolute error was 0.41 eV (46% of the mean size) in rev-vdW-DF2, 0.50 (55%) in r²SCAN+rVV10, 0.35 (39%) in optB88-vdW and 0.16 (18%) in RPBE. On average rev-vdW-DF2 put the 7 from the gas 0.56 eV (77%) too low, the 5 splittings on the surface 0.29 eV (31%) too low and the 3 recombinations 0.28 eV (22%) too high. In rev-vdW-DF2, 29 differences between them of over 0.2 eV (0.87 on average) were 58% off, and 86% had the right sign. So rev-vdW-DF2 missed our pass mark (0.2 eV and 25%, with differences under 50% off and 85% right in sign). RPBE met it. Trends between faces are barely tested. No measured case had a halogen, a precursor or a large ligand, or was on Mo or a silicide.", "Against 9 binding energies of H, O and small molecules on Ru, Rh and Ir, derived from measurements, the mean absolute error was 0.33 eV (29% of the mean size) in rev-vdW-DF2, 0.49 (43%) in r²SCAN+rVV10, 0.33 (29%) in optB88-vdW and 0.29 (25%) in RPBE. In rev-vdW-DF2, all of them were too strong. RPBE's error is mostly that of NH₃ and two alkanes, which it binds too weakly or not at all. In rev-vdW-DF2, 7 differences between them of over 0.2 eV (0.61 on average) were 25% off, and 100% had the right sign. So rev-vdW-DF2 missed our pass mark (0.2 eV and 25%, with differences under 50% off and 85% right in sign). Trends between faces are barely tested. No measured case had a halogen, a precursor or a large ligand, or was on Mo or a compound."], "this_network": {"fragments": 48, "steps": {"with a saddle": 61, "with no saddle on their lowest proposed path": 1, "with an estimated top": 5, "dropped, since a fragment of theirs falls apart by itself": 2}, "layers": 8}, "how_steps_are_given": "Each functional's list is the reaction energy and the barrier (electronic, in eV), and log10 of the rate constant per second at 200, 300 and 400 °C. All are for the bare face, and count from reactants that lie apart, so crowding changes them. A rate is the constant times each reactant's coverage, and a landing's is for one site at its dose's pressure. The bonds and the prefactor are rev-vdW-DF2's, and the prefactor goes with the electronic barrier at 300 °C. The lists of fastest steps rank only scissions, chosen transfers and desorption, and not additions or most other reverse steps, which may be faster.", "cycle": {"simulation": "rev-vdW-DF2's at 400 °C", "outcome": "etching", "route": "A closed route for one unit of film, which doesn't run at any useful rate. It's pieced together from the commonest steps in any of that simulation's cycles, with a preference for taking up a co-reactant and for ordinary by-products.", "net": {"reaction": "TiBr4(g) + 2 SiHCl3(g) + 2 H2(g) → TiSi(s) + SiCl4(g) + 4 HBr(g) + 2 HCl(g)", "electronic energy, and free energy at 200, 300 and 400 °C with each gas at 1 bar, in eV": {"rev-vdW-DF2": [4.81, 3.54, 3.29, 3.05], "r²SCAN+rVV10": [5.09, 3.81, 3.56, 3.32], "optB88-vdW": [5.3, 4.03, 3.78, 3.54], "RPBE": [4.8, 3.53, 3.28, 3.04]}, "agreement": "The functionals agree on the sign at 300 °C, where they differ by up to 0.50 eV, or 14% of its mean size.", "by_other_methods": {"about": "Enthalpy at 298 K, partly from measurement. The gases and the solid's free atoms are in each method, in Gaussians, with rev-vdW-DF2's vibrations. The atoms condense by their elements' measured enthalpies of sublimation (CRC Handbook, 2000), and a compound forms from its elements in rev-vdW-DF2. It has no spin–orbit coupling, whose lowering of a heavy atom would put deposition further downhill. No rate or simulation uses it. Against the tabulated enthalpies of 12 reductions of gaseous halides and oxides by H₂, the mean absolute error was 0.46 eV (20% of the mean size) in ωB97M-V, 0.55 (23%) in ωB97M(2) and 0.35 (15%) in CCSD(T). So ωB97M-V missed our pass mark (0.5 eV and 15%). On the 26 reactions by which the slabs' methods were checked, the mean absolute error was 0.72 eV (21% of the mean size) in ωB97M-V, 0.85 (25%) in ωB97M(2) and 0.32 (9.4%) in CCSD(T). On the 3 that burn ligands, the mean absolute error was 1.68 eV (2.7% of the mean size) in ωB97M-V, 1.68 (2.7%) in ωB97M(2) and 0.32 (2.1%) in CCSD(T) (on the 1 that gave a value). No scored case had Rh or Ir.", "enthalpy_at_25_°C_eV": {"CCSD(T)": 4.18, "ωB97M-V": 3.57, "ωB97M(2)": 4.29}}}, "doses": [{"dose": "TiBr4", "sum": "TiBr4(g) → TiBr3* + Br*", "steps": [{"step": "TiBr4(g) → TiBr4*", "rev-vdW-DF2": [-2.52, 0.0, 3.6, 3.6, 3.5], "r²SCAN+rVV10": [-2.5, 0.0, 3.6, 3.6, 3.5], "optB88-vdW": [-2.49, 0.0, 3.6, 3.6, 3.5], "RPBE": [-0.67, 0.0, 3.6, 3.6, 3.5]}, {"step": "TiBr4* → TiBr3* + Br*", "rev-vdW-DF2": [-0.24, 0.13, 11.1, 11.4, 11.6], "r²SCAN+rVV10": [-0.33, 0.05, 12.0, 12.1, 12.2], "optB88-vdW": [-0.29, 0.08, 11.7, 11.8, 11.9], "RPBE": [-0.53, 0.0, 12.5, 12.5, 12.6], "bonds_at_the_saddle": "Ti–Br 3.24 Å", "log10_prefactor": 12.5}]}, {"dose": "SiHCl3", "sum": "Ti5Si4(s) + 2 SiHCl3(g) → 5 TiSi(s) + SiCl4(g) + 2 HCl(g)", "steps": [{"step": "SiHCl3(g) → SiHCl3*", "times": "2", "rev-vdW-DF2": [-1.45, 0.0, 4.8, 4.8, 4.8], "r²SCAN+rVV10": [-1.39, 0.0, 4.8, 4.8, 4.8], "optB88-vdW": [-1.4, 0.0, 4.8, 4.8, 4.8], "RPBE": [-0.21, 0.0, 2.9, 2.7, 2.5]}, {"step": "SiHCl3* → SiCl3* + H*", "times": "2", "rev-vdW-DF2": [-0.38, 0.02, 12.9, 12.9, 12.9], "r²SCAN+rVV10": [-0.33, 0.03, 12.9, 12.9, 12.9], "optB88-vdW": [-0.41, 0.02, 12.9, 12.9, 12.9], "RPBE": [-0.35, 0.03, 12.8, 12.8, 12.8], "bonds_at_the_saddle": "Si–H 1.83 Å", "log10_prefactor": 13.1}, {"step": "SiCl3* → SiCl2* + Cl*", "rev-vdW-DF2": [-0.13, 0.12, 11.6, 11.8, 12.0], "r²SCAN+rVV10": [-0.04, 0.17, 11.1, 11.4, 11.6], "optB88-vdW": [-0.14, 0.1, 11.8, 12.0, 12.1], "RPBE": [-0.04, 0.12, 11.6, 11.8, 12.0], "bonds_at_the_saddle": "Si–Cl 2.85 Å", "log10_prefactor": 12.9}, {"step": "SiCl2* → SiCl* + Cl*", "rev-vdW-DF2": [0.0, 0.14, 11.4, 11.7, 11.8], "r²SCAN+rVV10": [0.02, 0.24, 10.4, 10.8, 11.1], "optB88-vdW": [-0.06, 0.11, 11.8, 12.0, 12.1], "RPBE": [-0.08, 0.17, 11.1, 11.4, 11.6], "bonds_at_the_saddle": "Cl–Si 2.88 Å", "log10_prefactor": 12.9}, {"step": "SiCl* → Cl* + Si*", "rev-vdW-DF2": [-0.25, 0.12, 11.6, 11.8, 12.0], "r²SCAN+rVV10": [-0.33, 0.16, 11.2, 11.5, 11.7], "optB88-vdW": [-0.25, 0.14, 11.4, 11.7, 11.8], "RPBE": [-0.32, 0.16, 11.2, 11.5, 11.7], "bonds_at_the_saddle": "Si–Cl 2.63 Å", "log10_prefactor": 12.9}, {"step": "SiCl3* + Cl* → SiCl4*", "rev-vdW-DF2": [1.75, 2.09, -10.0, -6.1, -3.4], "r²SCAN+rVV10": [1.56, 1.98, -8.8, -5.1, -2.5], "optB88-vdW": [1.73, 2.08, -9.9, -6.0, -3.3], "RPBE": [1.22, 1.74, -6.2, -3.0, -0.7], "bonds_at_the_saddle": "Cl–Si 2.11 Å", "log10_prefactor": 12.3}, {"step": "SiCl4* → SiCl4(g)", "rev-vdW-DF2": [0.57, 0.57, 10.4, 11.2, 11.8], "r²SCAN+rVV10": [0.58, 0.58, 10.2, 11.1, 11.7], "optB88-vdW": [0.66, 0.66, 9.4, 10.4, 11.1], "RPBE": [-0.23, 0.0, 13.0, 13.1, 13.1], "log10_prefactor": 16.2}, {"step": "Ti5Si4(s) + Si* → 5 TiSi(s)", "reaction_energy_eV": {"rev-vdW-DF2": -0.77, "r²SCAN+rVV10": -0.93, "optB88-vdW": -0.72, "RPBE": -0.78}}, {"step": "Cl* + H* → HCl*", "times": "2", "rev-vdW-DF2": [1.24, 1.25, 0.2, 2.6, 4.3], "r²SCAN+rVV10": [1.26, 1.26, 0.0, 2.5, 4.2], "optB88-vdW": [1.28, 1.29, -0.3, 2.2, 4.0], "RPBE": [1.12, 1.13, 1.5, 3.7, 5.2], "bonds_at_the_saddle": "Cl–H 1.31 Å", "log10_prefactor": 13.6}, {"step": "HCl* → HCl(g)", "times": "2", "rev-vdW-DF2": [0.47, 0.47, 9.9, 10.6, 11.1], "r²SCAN+rVV10": [0.51, 0.51, 9.5, 10.3, 10.8], "optB88-vdW": [0.49, 0.49, 9.7, 10.5, 11.0], "RPBE": [0.07, 0.07, 13.0, 13.1, 13.1], "log10_prefactor": 14.8}]}, {"dose": "H2", "sum": "4 TiSi(s) + TiBr3* + 2 H2(g) + Br* → Ti5Si4(s) + 4 HBr(g)", "steps": [{"step": "TiBr3* → TiBr2* + Br*", "rev-vdW-DF2": [0.45, 0.48, 7.5, 8.4, 9.0], "r²SCAN+rVV10": [0.52, 0.59, 6.3, 7.4, 8.1], "optB88-vdW": [0.43, 0.5, 7.3, 8.2, 8.9], "RPBE": [0.29, 0.53, 6.9, 7.9, 8.6], "bonds_at_the_saddle": "Ti–Br 3.28 Å", "log10_prefactor": 12.6}, {"step": "TiBr2* → TiBr* + Br*", "rev-vdW-DF2": [1.06, 1.06, 2.0, 3.9, 5.2], "r²SCAN+rVV10": [0.96, 0.96, 3.3, 5.2, 6.4], "optB88-vdW": [1.02, 1.02, 2.7, 4.5, 5.7], "RPBE": [0.96, 0.96, 2.8, 4.6, 5.8], "bonds_at_the_saddle": "Ti–Br 3.99 Å", "log10_prefactor": 13.3}, {"step": "H2(g) → H2*", "times": "2", "rev-vdW-DF2": [-0.38, 0.0, 5.8, 5.7, 5.7], "r²SCAN+rVV10": [-0.42, 0.0, 5.8, 5.7, 5.7], "optB88-vdW": [-0.36, 0.0, 5.8, 5.7, 5.7], "RPBE": [-0.17, 0.0, 5.1, 5.0, 5.0]}, {"step": "TiBr* → Ti* + Br*", "rev-vdW-DF2": [1.04, 1.07, 1.0, 3.0, 4.4], "r²SCAN+rVV10": [1.15, 1.2, -0.4, 1.8, 3.4], "optB88-vdW": [1.02, 1.08, 0.9, 2.9, 4.3], "RPBE": [1.06, 1.17, -0.1, 2.1, 3.6], "bonds_at_the_saddle": "Ti–Br 5.14 Å", "log10_prefactor": 12.4}, {"step": "H2* → 2 H*", "times": "2", "rev-vdW-DF2": [-0.11, 0.64, 7.4, 8.4, 9.1], "r²SCAN+rVV10": [-0.14, 0.65, 7.3, 8.3, 9.0], "optB88-vdW": [-0.07, 0.67, 7.1, 8.1, 8.8], "RPBE": [0.01, 0.71, 6.7, 7.8, 8.6], "bonds_at_the_saddle": "H–H 1.36 Å", "log10_prefactor": 14.0}, {"step": "Br* + H* → HBr*", "times": "4", "rev-vdW-DF2": [1.27, 1.32, -0.2, 2.2, 4.0], "r²SCAN+rVV10": [1.31, 1.36, -0.7, 1.9, 3.7], "optB88-vdW": [1.31, 1.36, -0.7, 1.9, 3.7], "RPBE": [1.16, 1.2, 1.0, 3.3, 4.9], "bonds_at_the_saddle": "Br–H 1.46 Å", "log10_prefactor": 13.8}, {"step": "HBr* → HBr(g)", "times": "4", "rev-vdW-DF2": [0.53, 0.53, 9.5, 10.3, 10.9], "r²SCAN+rVV10": [0.56, 0.56, 9.2, 10.1, 10.7], "optB88-vdW": [0.56, 0.56, 9.2, 10.1, 10.7], "RPBE": [0.1, 0.1, 13.0, 13.1, 13.1], "log10_prefactor": 15.0}, {"step": "Ti* → Ti(s)", "reaction_energy_eV": {"rev-vdW-DF2": -1.12, "r²SCAN+rVV10": -0.99, "optB88-vdW": -1.12, "RPBE": -1.08}}, {"step": "5 TiSi(s) → Ti5Si4(s) + Si*", "times": "4/5", "reaction_energy_eV": {"rev-vdW-DF2": 0.77, "r²SCAN+rVV10": 0.93, "optB88-vdW": 0.72, "RPBE": 0.78}}, {"step": "5/4 Ti(s) + Si* → 1/4 Ti5Si4(s)", "times": "4/5", "reaction_energy_eV": {"rev-vdW-DF2": -2.01, "r²SCAN+rVV10": -2.22, "optB88-vdW": -1.98, "RPBE": -2.0}}]}]}, "competing_reactions": {"fastest_steps_of_each_reactant_and_ligand": {"TiBr4*": [{"step": "TiBr4* → TiBr3* + Br*", "values": "as above"}, {"step": "TiBr4* + Si* → TiBr3* + SiBr*", "rev-vdW-DF2": [0.0, 0.58, 6.0, 7.1, 7.8], "r²SCAN+rVV10": [0.0, 0.52, 6.6, 7.6, 8.3], "optB88-vdW": [-0.05, 0.55, 6.3, 7.3, 8.0], "RPBE": [-0.23, 0.41, 7.8, 8.5, 9.1], "bonds_at_the_saddle": "Ti–Br 3.29 Å, Br–Si 2.36 Å", "log10_prefactor": 12.2}, {"step": "TiBr4* + SiCl3* → TiBr3* + SiBrCl3*", "note": "Its top isn't a converged saddle, but is held where a learned potential's was.", "rev-vdW-DF2": [-3.0, 0.0, 2.1], "r²SCAN+rVV10": [1.3, 1.3, -1.2, 1.2, 2.8], "optB88-vdW": [1.48, 1.48, -2.2, 0.6, 2.5], "RPBE": [0.72, 1.27, -1.3, 1.1, 2.7], "log10_prefactor": 13.6}, {"step": "TiBr4* → TiBr4(g)", "rev-vdW-DF2": [2.52, 2.52, -8.7, -4.2, -1.1], "r²SCAN+rVV10": [2.5, 2.5, -8.5, -4.0, -0.9], "optB88-vdW": [2.49, 2.49, -8.4, -3.9, -0.8], "RPBE": [0.67, 0.67, 11.1, 12.1, 12.8], "log10_prefactor": 18.0}], "SiHCl3*": [{"step": "SiHCl3* → SiCl3* + H*", "values": "as above"}, {"step": "SiHCl3* → SiHCl2* + Cl*", "rev-vdW-DF2": [-0.63, 0.2, 10.3, 10.7, 11.0], "r²SCAN+rVV10": [-0.57, 0.29, 9.4, 10.0, 10.4], "optB88-vdW": [-0.73, 0.16, 10.8, 11.1, 11.3], "RPBE": [-0.63, 0.2, 10.3, 10.7, 11.0], "bonds_at_the_saddle": "Si–Cl 2.98 Å", "log10_prefactor": 12.5}, {"step": "SiHCl3* → SiHCl3(g)", "rev-vdW-DF2": [1.45, 1.45, 1.7, 4.3, 6.1], "r²SCAN+rVV10": [1.39, 1.39, 2.4, 4.8, 6.5], "optB88-vdW": [1.4, 1.4, 2.3, 4.8, 6.5], "RPBE": [0.21, 0.21, 13.0, 13.1, 13.1], "log10_prefactor": 17.1}], "H2*": [{"step": "H2* → H2(g)", "rev-vdW-DF2": [0.38, 0.38, 11.3, 11.9, 12.2], "r²SCAN+rVV10": [0.42, 0.42, 10.9, 11.5, 12.0], "optB88-vdW": [0.36, 0.36, 11.6, 12.1, 12.4], "RPBE": [0.17, 0.17, 13.0, 13.1, 13.1], "log10_prefactor": 15.2}, {"step": "H2* → 2 H*", "values": "as above"}, {"step": "H2* + Br* → HBr* + H*", "rev-vdW-DF2": [1.16, -2.0, 0.7, 2.6], "r²SCAN+rVV10": [1.17, 1.58, -2.5, 0.3, 2.3], "optB88-vdW": [1.24, 1.62, -2.9, 0.0, 2.0], "RPBE": [1.17, 1.52, -1.8, 0.8, 2.7], "bonds_at_the_saddle": "H–H 1.64 Å, H–Br 1.48 Å", "log10_prefactor": 14.2}]}, "the_precursor_alone": {"about": "One dose and purge of the precursor on the clean face at 400 °C, in rev-vdW-DF2's simulation.", "gases_given_off_less_taken_up_per_nm2": {"TiBr4(g)": -1.7, "TiBr3(g)": 0.56}, "left_on_each_nm2": {"Br*": 1.7, "TiBr3*": 1.1, "Si*": 0.32}, "one_of_its_routes": "TiBr4(g) → TiBr3* + Br*", "steps": [{"step": "TiBr4(g) → TiBr4*", "values": "as above"}, {"step": "TiBr4* → TiBr3* + Br*", "values": "as above"}]}, "by_thermodynamics": {"about": "Each reactant's most favourable overall reaction by itself or with the film, whatever its rate, among the calculated solids and this network's gases, by rev-vdW-DF2's free energy at 300 °C.", "TiBr4": "none", "SiHCl3": {"reaction": "5/2 TiSi(s) + SiHCl3(g) → 7/4 TiSi2(s) + 3/4 TiCl4(g) + 1/2 H2(g)", "electronic energy, and free energy at 200, 300 and 400 °C with each gas at 1 bar, in eV": {"rev-vdW-DF2": [-0.43, -0.62, -0.66, -0.69], "r²SCAN+rVV10": [-0.23, -0.43, -0.46, -0.5], "optB88-vdW": [-0.29, -0.48, -0.52, -0.55], "RPBE": [-0.38, -0.57, -0.61, -0.64]}, "agreement": "The functionals agree on the sign at 300 °C, where they differ by up to 0.20 eV, or 36% of its mean size."}, "H2": "none"}, "decomposition_in_the_gas": {"method": "Single points in Gaussian bases in our DFT code, on PBE0-D3(BJ) structures, for the single steps that a search with the learned potential OrbMol-v2 found likeliest. Saddles have transition-state theory's rates, and bonds that break without one a ceiling, from rejoining at every collision. The rates are for 10 Pa of the vapour in 100 Pa of N2, and are forward ones alone, so less is lost where the products rejoin. Surfaces, chains and routes of several steps aren't counted, and can be far faster. Against 5 measured rates of silanes' and aluminium alkyls' eliminations at high pressure, the rates were off by a mean factor of 18.1 in ωB97M-V, 19.8 in PBE0-D3(BJ) and 86.0 in r²SCAN-D4. As free-energy barriers, in ωB97M-V, 8 differences between them of over 0.2 eV (0.68 on average) were 29% off, and 100% had the right sign. So ωB97M-V missed our pass mark (tenfold, with differences under 50% off and 85% right in sign). No transition metal's rate was checked, nor the slowing at low pressure. These rates aren't in the simulation.", "TiBr4": {"fastest_at_400_°C": "TiBr4 → TiBr3 + Br", "doubts": ["Some of these results are doubtful; see the notes after them."], "log10 of a ceiling on the calculated channels' forward rate per second at 200, 300 and 400 °C": {"ωB97M-V": [-13.8, -9.1, -5.9], "PBE0-D3(BJ)": [-16.9, -11.6, -7.9], "r²SCAN-D4": [-20.5, -14.4, -10.3], "ωB97M(2)": [-18.9, -13.2, -9.3], "CCSD(T)": [-18.2, -12.6, -8.8]}, "notes_on_the_results": {"doubts": ["ωB97M-V's energy of TiBr4 → TiBr3 + Br is 44 kJ/mol below CCSD(T)'s 334 (both electronic), so the main value is unsure."]}}, "SiHCl3": {"fastest_at_400_°C": "SiHCl3 → SiCl2 + HCl", "log10 of the calculated channels' forward rate per second at 200, 300 and 400 °C": {"ωB97M-V": [-18.0, -12.5, -8.6], "PBE0-D3(BJ)": [-16.2, -11.0, -7.4], "r²SCAN-D4": [-15.6, -10.5, -7.0], "ωB97M(2)": [-18.8, -13.1, -9.2], "CCSD(T)": [-18.4, -12.8, -8.9]}}, "H2": {"fastest_at_400_°C": "H2 → 2 H", "log10 of a ceiling on the calculated channels' forward rate per second at 200, 300 and 400 °C": {"ωB97M-V": [-39.8, -31.6, -25.8], "PBE0-D3(BJ)": [-38.0, -30.1, -24.5], "r²SCAN-D4": [-39.4, -31.3, -25.6], "ωB97M(2)": [-39.8, -31.6, -25.8], "CCSD(T)": [-40.2, -31.9, -26.1]}}}}, "simulated_growth": {"about": "Simulated every 25 °C. Growth is the metal's atoms a nm² in the last cycle, and counts from 0.15. It's unlimited, as in chemical vapour deposition, if it's over 30 or if a dose of the precursor by itself still deposits over a quarter as much after 200 to 1,900 s of it, on the shared steps, which lack any traps or routes that this cycle's add. That deposit may then still be changing, by tenfold or more. What one reactant deposits otherwise is named at about that share, and etching is a net loss of the metal. Such rates assume an endless supply of gas. Self-limited growth needn't be saturated, since the cycle may clear the residues that stop a reactant by itself. A window is where growth is self-limited, the metal's share of the deposit is within 9 at.% of the film's, the precursor doesn't go on depositing with its residues, and no foreign solid is named. One is named only if it's favoured at the end of every dose (in unlimited growth, of the precursor's), among the elements and the incomplete set of compounds, nearly all binary, that were calculated. The face also has to hold over one atom a nm² of each of its foreign elements, even if only in whole ligands, so a solid may be favoured within a window too. Of several, the one that gains most for each of its atoms is named, though another may be more stable. All four functionals put every checked deposition from a halide, a carbonyl or RuO4 too far uphill, by about half of its enthalpy's mean size, so a lack of growth, or etching, may be false even where they agree.", "rev-vdW-DF2": {"outcomes": {"50 to 75 °C": "no growth of TiSi, with solid TiCl3 favoured", "100 to 275 °C": "no growth of TiSi", "300 to 400 °C": "etching", "425 to 650 °C": "etching; a dose converts or removes nearly all of the main solid within reach, so the amounts may depend on that assumed depth"}, "°C": [100, 150, 200, 250, 300, 350, 400], "Ti in a cycle": [0, 0, 0, 0, -0.18, -0.8, -2.5], "Si in a cycle": [0, 0, 0, 0, -0.18, -0.8, -2.5], "Ti from the precursor alone": [0, 0, 0, 0, 0, 0, -0.0094], "at_275_°C_where_the_cycles_give_no_growth": {"left_on_each_nm2": {"Cl*": 3.3, "TiBr3*": 2.6, "Br*": 0.087}}}, "r²SCAN+rVV10": {"outcomes": {"50 to 100 °C": "no growth of TiSi, with solid TiCl3 favoured", "125 to 425 °C": "no growth of TiSi", "450 to 500 °C": "etching", "525 to 650 °C": "etching; a dose converts or removes nearly all of the main solid within reach, so the amounts may depend on that assumed depth"}, "°C": [100, 150, 200, 250, 300, 350, 400], "Ti in a cycle": [0, 0, 0, 0, 0, 0, -0.0052], "Si in a cycle": [0, 0, 0, 0, 0, 0, -0.0052], "Ti from the precursor alone": [0, 0, 0, 0, 0, -0.008, -0.037], "at_400_°C_where_the_cycles_give_no_growth": {"left_on_each_nm2": {"Br*": 1.1, "Si*": 0.24, "Cl*": 0.12}, "most_limiting_step": "HBr* → HBr(g), in the dose and purge of H2. Its barrier on the bare face is 0.56 eV. Made ten times faster both ways, it raises the growth a few cycles later from -0.0052 to 0.028, the most of 27 tried that pile up no residue. Over the last 20 of 200 more cycles the mean growth is 0.028 with that haste, and -0.0052 without."}}, "optB88-vdW": {"outcomes": {"50 to 200 °C": "no growth of TiSi, with solid TiCl3 favoured", "225 °C": "no growth of TiSi, with solid Ti7Cl16 favoured", "250 °C": "no growth of TiSi", "275 to 350 °C": "etching", "375 to 650 °C": "etching; a dose converts or removes nearly all of the main solid within reach, so the amounts may depend on that assumed depth"}, "°C": [100, 150, 200, 250, 300, 350, 400], "Ti in a cycle": [0, 0, 0, -0.019, -0.71, -2.3, -7.5], "Si in a cycle": [-0.0099, 0, 0, -0.019, -0.71, -2.3, -7.5], "Ti from the precursor alone": [0, 0, 0, 0, 0, 0, -0.019], "still_changing_in_the_last_cycle": "100 to 125 °C", "where_the_film_loses_almost_only_Si,_which_can't_last": "75 °C", "at_250_°C_where_the_cycles_give_no_growth": {"left_on_each_nm2": {"Cl*": 4.1, "TiBr3*": 2.0, "Br*": 1.1}}}, "RPBE": {"outcomes": {"50 to 300 °C": "no growth of TiSi", "325 to 400 °C": "etching", "425 to 650 °C": "etching; a dose converts or removes nearly all of the main solid within reach, so the amounts may depend on that assumed depth"}, "°C": [100, 150, 200, 250, 300, 350, 400], "Ti in a cycle": [0, 0, 0, 0, -0.063, -0.44, -2.2], "Si in a cycle": [0, 0, 0, 0, -0.063, -0.44, -2.2], "Ti from the precursor alone": [0, 0, 0, 0, 0, -0.051, "etches all within reach"], "at_300_°C_where_the_cycles_give_no_growth": {"left_on_each_nm2": {"Br*": 1.1, "Cl*": 0.31}}}, "rev-vdW-DF2, if every adsorbate crowds every other": {"50 to 200 °C": "no growth of TiSi, with solid TiCl3 favoured", "225 to 300 °C": "no growth of TiSi", "325 to 450 °C": "etching", "475 to 650 °C": "etching; a dose converts or removes nearly all of the main solid within reach, so the amounts may depend on that assumed depth"}, "rev-vdW-DF2, if a metal atom can join or leave the film with one halogen, as at a kink": {"50 to 75 °C": "no growth of TiSi, with solid TiCl3 favoured", "100 to 175 °C": "no growth of TiSi", "200 to 250 °C": "etching", "275 to 650 °C": "etching; a dose converts or removes nearly all of the main solid within reach, so the amounts may depend on that assumed depth"}}, "one_simulated_cycle": {"about": "Cycle 10 of rev-vdW-DF2's simulation at 400 °C, on each nm². Only the largest amounts are given.", "doses": [{"dose": "TiBr4", "gases_given_off_less_taken_up": {"TiBr4(g)": -0.85, "TiBr3(g)": 0.85}, "left_after_its_purge": {"TiBr3*": 1.7, "Br*": 0.88, "Cl*": 0.11, "Si*": 0.093}, "change_in_solids": {"TiSi(s)": -0.64, "Ti5Si4(s)": 0.15, "Ti5Si3(s)": -0.02}}, {"dose": "SiHCl3", "gases_given_off_less_taken_up": {"SiHCl3(g)": -930, "SiCl2(g)": 930, "HCl(g)": 900, "H2(g)": 13, "SiCl4(g)": 4.6, "TiCl4(g)": 2.4, "SiH2Cl2(g)": 0.16}, "left_after_its_purge": {"Cl*": 2.9, "TiBr3*": 1.8, "Br*": 0.2, "TiBr2*": 0.051}, "change_in_solids": {"TiSi(s)": -1.6, "Ti5Si4(s)": -0.21}}, {"dose": "H2", "gases_given_off_less_taken_up": {"HCl(g)": 2.8, "H2(g)": -1.6, "HBr(g)": 0.43, "TiBr4(g)": 0.0092}, "left_after_its_purge": {"TiBr3*": 1.6, "Br*": 0.12, "TiBr2*": 0.09, "Cl*": 0.087}, "change_in_solids": {"TiSi(s)": -0.28, "Ti5Si4(s)": 0.063}}]}, "simulated_window_up_to_400_°C": {"rev-vdW-DF2": "none", "r²SCAN+rVV10": "none", "optB88-vdW": "none", "RPBE": "none", "agreement": "No functional has one.", "rev-vdW-DF2, if every adsorbate crowds every other": "none", "rev-vdW-DF2, if a metal atom can join or leave the film with one halogen, as at a kink": "none"}}